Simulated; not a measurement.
{"formula": "BaAg2TiSe3S", "space_group": "P1", "property": "surface energy and band edges", "of": {"face": "(-1 1 1)", "terminations": ["2 Se, with Ag at 0.34 Å beneath it as cut", "Ag, with S at 0.23 Å beneath it as cut"]}, "method": {"name": "r²SCAN+rVV10 on a slab", "program": "dft"}, "notes": ["The cut breaks 6.0 Ba–Se (3.36 to 3.44 Å), 4.0 Ag–Se (2.83 to 2.84 Å), 2.0 Ag–S (2.67 Å) and 2.0 Ba–S (3.47 Å) bonds per nm², for the two new faces together.", "The slab's two sides differ, so its energy and stress are their means, and any pair of numbers is in the order of the terminations.", "The slab is bare and stoichiometric. A learned potential (PET-OMat) chose its cut.", "The remaining notes are on the crystal's structure and ground state.", "r²SCAN+rVV10 puts Cu's and Ag's filled d levels too high, so such a compound's gap is typically 0.6 to 1.1 eV too narrow, and can close."], "caution": "Some of these results are doubtful; see the notes after them.", "structure": {"cell": {"a": 6.347, "b": 6.48, "c": 6.613, "alpha": 100.71, "beta": 117.88, "gamma": 108.89}, "sites": [["Ag", "1a", 0, 0, 0], ["Ag", "1a", -0.0016, 0.2617, 0.3967], ["Ba", "1a", 0.4506, 0.6721, 0.1869], ["Ti", "1a", 0.5043, 0.1994, 0.7083], ["Se", "1a", 0.0937, 0.8531, 0.358], ["Se", "1a", 0.5107, 0.1739, 0.0706], ["Se", "1a", 0.5063, 0.5663, 0.6892], ["S", "1a", 0.8647, 0.2025, 0.7171]], "relaxed_in": "r²SCAN+rVV10", "starting_structure": "a calculated one from the Open Quantum Materials Database", "slab": {"atoms": 40, "thickness_A": 20.9, "surface_cell": {"a": 6.69, "b": 7.46, "gamma": 89.3}}}, "values": {"mean_surface_energy_J_per_m2": null, "ionisation_energy_eV": null, "electron_affinity_eV": null}, "ground_state": {"method": "r²SCAN+rVV10", "program": "dft", "energy_above_hull_meV_per_atom": 47, "magnetic_order": "none"}, "notes_on_the_results": {"notes": ["As cut, the slab seems to have an electric field inside, from a polar cut or from charge that passes between its sides, and it wasn't relaxed. Another termination of this face needn't have one. Such a field tilts a slab's levels, and makes its energy depend on its thickness. So its figures are unreliable, and none is given as a value.", "The remaining notes are on the crystal's structure and ground state.", "The crystal's relaxation moved far from the starting structure."], "on_the_method": {"known_error": "None applies, since it gives no value."}}, "run_times": {"this_property": ["The learned potential PET-OMat, first guess at the structure, which DFT may not use (8 atoms): 8 s on 4 vCPUs (Intel Xeon).", "The learned potential PET-OMat, screening and relaxations of candidate slabs, 6 runs (at most 128 atoms): from 51 s (1 face) to 3.0 min (12 faces) on 16 vCPUs (Intel Xeon), summing to 7.9 min.", "r²SCAN+rVV10 single point, 33 runs: from 7 s (8 atoms, 175 k-points) to 8.6 min (96 atoms, 30 k-points, cell with vacuum) on 16 vCPUs, summing to 61 min.", "r²SCAN+rVV10 relaxation in a fixed cell, 3 runs (cell with vacuum): from 73 s (48 atoms, 9 k-points, 7 steps) to 2.3 min (64 atoms, 9 k-points, 8 steps) on 16 vCPUs (AMD EPYC), summing to 4.9 min.", "r²SCAN+rVV10 single point with band energies, 2 runs: 7 s (8 atoms, 5×5×5 k-mesh, bands at 1 k-point) and 2.6 min (64 atoms, 12 k-points, bands at 17 k-points, cell with vacuum) on 16 vCPUs (AMD EPYC).", "r²SCAN+rVV10 single point with band energies (8 atoms, 80 k-points, bands at 1 k-point): 12 s on 4 vCPUs (AMD EPYC).", "HSE06 single point with band energies (8 atoms, 80 k-points, bands at 2 k-points): 30 s on 16 vCPUs (AMD EPYC).", "Together these used 21 vCPU-hours.", "These runs were for 9 cuts of its faces together."]}}